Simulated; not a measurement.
{"formula": "ScWF6", "space_group": "R-3", "property": "magnetic ground state among collinear orders", "method": {"name": "r²SCAN+U (U = 3 eV on W)", "program": "dft", "known_error": "On oxides and halides with a U in our tests, it told rightly whether a magnet has a net moment or is an antiferromagnet in 158 of 184, missed measured ordered moments by 0.3 μB on average, and gave an order to 10 of 11 that really have none. Its competing phases and elements may have used one too. Put on one zero, their energies agreed within 0.13 meV per atom in nine of ten, but about one magnetic run in fifty ended in another state."}, "notes": ["The moments are spins alone, and a site's is that within a sphere whose radius is about 0.4 of its atom's shortest bond. That holds only a third to three quarters of a 4d or 5d ion's spin.", "The values with spin–orbit coupling rest on a further run, with no atom moved and the spins started along c. All the others leave it out.", "The gap in r²SCAN+U may be too narrow, but a U on Mo or W can also open a gap in a crystal that is really a metal.", "The magnetic orders were compared without spin–orbit coupling, which is strong on W, and can change which is lowest."], "caution": "Some of these results are doubtful; see the notes after them.", "structure": {"cell": {"a": 5.379, "c": 14.375}, "sites": [["Sc", "3a", 0, 0, 0], ["W", "3b", 0, 0, 0.5], ["F", "18f", 0.0039, 0.3947, 0.7483]], "relaxed_in": "r²SCAN+U (U = 3 eV on W)", "starting_structure": "a calculated one from the Alexandria database"}, "values": {"magnetic_order": "antiferromagnetic", "kind_of_order_is_decided_in_this_method": true, "net_moment_μB_per_formula_unit": 0.0, "site_moments_μB": {"W": [1.52, -1.52]}, "with_spin_orbit": {"sizes_of_spin_moments_μB": {"W": 1.5}}, "without_it_on_the_same_k_points": {"sizes_of_spin_moments_μB": {"W": 1.52}}, "list_of_orders": [{"order": "the ground state's order (spins opposed in none of the W–W pairs at 5.38 Å and all at 5.71 Å)", "energy_meV_per_magnetic_atom": -0.7}, {"order": "spins opposed in 2/3 of the W–W pairs at 5.38 Å and 1/3 at 5.71 Å", "energy_meV_per_magnetic_atom": -0.2}, {"order": "spins opposed in 2/3 of the W–W pairs at 5.38 Å and 2/3 at 5.71 Å", "energy_meV_per_magnetic_atom": 0.0}, {"order": "parallel spins", "energy_meV_per_magnetic_atom": 0}]}, "ground_state": {"method": "r²SCAN+U", "program": "dft", "energy_above_hull_meV_per_atom": 0}, "notes_on_the_results": {"notes": ["By their coarse meshes of k-points, the list's energies can be several meV off.", "The lowest orders that were compared lie within 1 meV per magnetic atom of each other, so in this method the crystal would order only below about 10 K, if at all, unless other pairs of spins couple more strongly.", "Spins are parallel out to 5.38 Å, and opposed in all of the W–W pairs at 5.71 Å and in all at 7.84 Å. The spins form alternating (001) layers, 4.8 Å apart.", "This is the lowest state found from five collinear starts. The list's distances and energies, per W, are from rougher runs with fewer k-points, on the structure relaxed from parallel spins. With the full k-points, and relaxed only where that promised a gain, this state lies 0.7 meV per W below parallel spins. Relaxing this order promised next to no gain, so its structure is the one to which the parallel start relaxed. The list leaves out the state without moments, which lies at +3238."]}}